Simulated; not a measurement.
{"formula": "Si2(CN2)N2", "space_group": "Aea2", "property": "point defect", "of": {"defect": "interstitial Ta"}, "method": {"name": "DD-RSH-CAM supercell at one k-point, with the atoms relaxed from where r²SCAN left them after a search in PBEsol, and corrected for its size, with r²SCAN's changes of energy in a larger supercell of 168 atoms", "program": "VASP 6.6.1, with our DFT code for the band gap and the permittivities, and pydefect 0.10.1 for the correction", "known_error": "Only four levels of V to Ni in semiconductors were checked, which were 0.5 eV from measured ones on average and up to 1.2; those tests had no larger supercell, no relaxation in the hybrid and no 4d or 5d guest. This method failed a later check on impurities of many sorts, though it would have passed without the cases in Ge. It missed 6 of 24 measured levels, and we allowed at most a fifth. With each missed one put at a band edge, it was off by 19% of the gap on average, and a guess of mid-gap by 28%. That leaves out 82 more, which it hadn't settled or hadn't been run for. Of the 17 in hosts other than Ge it missed 3, and was off by 14%, against that guess's 25%."}, "notes": ["Charges from +5 to −3 were calculated, in a supercell of 84 atoms whose images lie 10.9 Å apart. There, at one mean-value k-point, away from Γ, VASP relaxed 50 defect structures with PBEsol, and then, with r²SCAN, the best at each charge that the defect held. A relaxation stops, often at its first step in the second functional, once it is predicted to gain under 4 meV more in the first or 8 meV in the second, and that gain is counted. One that runs out of steps may have up to 50 meV left. The size correction (after Kumagai and Oba) uses a static permittivity of 4.9 to 8.8 by axis.", "Only its likeliest places were calculated, so a lower one may have been missed.", "Spin–orbit coupling is left out, though it is strong in the 5d shell of Ta, so any level or spin that involves that shell is less sure.", "The remaining notes are on the crystal's structure and ground state.", "The gap in r²SCAN is typically 20 to 30% too narrow, by our tests."], "caution": "Some of these results are doubtful; see the notes after them.", "structure": {"cell": {"a": 5.469, "b": 13.925, "c": 4.85}, "sites": [["Si", "8b", 0.0971, 0.2023, 0], ["C", "4a", 0, 0, 0.0489], ["N", "8b", 0.0286, 0.0856, 0.0551], ["N", "8b", 0.1257, 0.2281, 0.6543]], "relaxed_in": "r²SCAN", "starting_structure": "a calculated one from the Materials Project"}, "values": {"stable_charges": null, "transition_levels": null}, "ground_state": {"method": "r²SCAN", "program": "our DFT code", "energy_above_hull_meV_per_atom": 85, "magnetic_order": "none"}, "notes_on_the_results": {"notes": ["VASP then relaxed the perfect cell and ten of the defect's structures in DD-RSH-CAM, on the same lattice. The perfect cell's atoms moved by up to 0.06 Å, which gained 0.23 eV, and the defect's structures were given the same moves beforehand. The valence-band top is the perfect cell's highest level, moved by r²SCAN's step from its k-point to the true top. The gap of 7.46 eV is DD-RSH-CAM's by our DFT code on r²SCAN's structure, plus the 0.02 eV by which relaxing widened it at the cell's k-point. DD-RSH-CAM's share of exact exchange falls from 100% at short range to 30% at long range, which is the inverse of the crystal's electronic permittivity, and is half way between at 0.4 Å.", "With r²SCAN, VASP also relaxed the states that are stable or nearly so in a larger supercell, of 168 atoms whose images lie 13.9 Å apart, and corrected them likewise. That changed their energies by +0.06 eV at +4, +0.08 eV at +3, −0.03 eV at +2, −0.04 eV at +1, −0.01 eV at 0, −0.03 eV at −1, −0.09 eV at −2 and −0.12 eV at −3. DD-RSH-CAM wasn't run in that cell, and its energies at those charges are given the same changes. A still larger cell might move a level by up to as much again, either way.", "Its levels in DD-RSH-CAM aren't settled, since not every run finished soundly.", "Counting from the valence-band top, the study from r²SCAN's energies, in HSE06's gap of 5.8 eV, has (+4/+3) at 0.01 eV; (+3/+2) at 0.48 eV; (+2/+1) at 1.41 eV; (+1/0) unsettled at 2.35 eV; (0/−1) at 3.02 eV; (−1/−3) at 5.41 eV. That puts (+4/+3) 5.77 eV, (+3/+2) 5.29 eV, (+2/+1) 4.37 eV, (0/−1) 2.75 eV and (−1/−3) 0.36 eV below HSE06's conduction-band bottom. That study's energy at a charge of 0 isn't plain r²SCAN's, whose self-interaction tends to spread a carrier. The trapped hole's energy is taken from its orbital, as calculated in the same structure without that carrier.", "These further numbers aren't settled. A state at a charge of −2 isn't counted, since the relaxation in the hybrid didn't come to rest. If it is counted, then by DD-RSH-CAM's own states, at +5, +4, +3, +2, +1, 0, −1, −2 and −3, (+4/+3) lies 1.10 eV above the valence-band top, (+3/+2) lies 1.28 eV above the valence-band top, (+2/+1) lies 2.65 eV above the valence-band top, (+1/0) lies 3.55 eV above the valence-band top, (0/−1) lies 3.67 eV below the conduction-band bottom, (−1/−2) lies 1.11 eV below the conduction-band bottom and (−2/−3) lies 0.61 eV below the conduction-band bottom.", "The functionals r²SCAN and HSE06 agree that this defect can turn positive (a donor level) or negative (an acceptor level), and that it is stable at a charge of +4, +3, +2, +1, 0, −1 and −3. A level counts here however deep it is, and needn't dope the crystal. Further charges may be stable in r²SCAN. The defect has no settled list of charges in DD-RSH-CAM. Of the levels that can be compared, (0/−1) differs most: r²SCAN and HSE06 put it 52% and 48% of the way up their gaps, and differ by 4% of the gap. Levels that aren't settled in r²SCAN or DD-RSH-CAM are left out of this comparison, and the functionals may differ more on those. These results aren't independent: each hybrid starts from r²SCAN's structures and spins and tries no other charge, and r²SCAN takes HSE06's band edges.", "Across a series of dopants between the atoms in this crystal, r²SCAN and HSE06 agree on the trend of the levels that both give as values. Among 5 dopants, 22 pairs of those levels have the same charges and lie at least 5% of the gap apart in some functional, and both put 22 of these pairs in the same order. That leaves out any level that one of them doesn't settle, on which they may agree less. DD-RSH-CAM has too few of those levels to be compared."]}, "run_times": {"this_property": ["Our DFT code, r²SCAN DFPT permittivity and Born charges with their ground state (14 atoms, 75 k-points, further k-points of its own for the field's response): 8 s on 16 vCPUs (AMD EPYC).", "Our DFT code, RPA@r²SCAN dielectric matrix at one q-point with its ground state (14 atoms, 6 k-points, 770 empty bands, 150 eV screening cutoff): 28 s on 16 vCPUs (AMD EPYC).", "Our DFT code, DD-RSH-CAM single point (14 atoms, 36 k-points): 24 s on 16 vCPUs (AMD EPYC).", "Our DFT code, DD-RSH-CAM's screened stand-in single point with band energies (14 atoms, 36 k-points, bands at 5 k-points): 42 s on 16 vCPUs (AMD EPYC).", "Our DFT code, r²SCAN single point (14 atoms, 75 k-points): 8 s on 4 vCPUs (AMD EPYC).", "Our DFT code, HSE06 single point with band energies (14 atoms, 36 k-points, bands at 5 k-points): 26 s on 16 vCPUs (AMD EPYC).", "Our DFT code, r²SCAN single point with band energies (14 atoms, 144 k-points, bands at 4 k-points): 12 s on 4 vCPUs (AMD EPYC).", "Our DFT code, r²SCAN DFPT Γ-point phonons, permittivity and Born charges with their ground state (14 atoms, 75 k-points, further k-points of its own for the field's response): 12 s on 16 vCPUs (AMD EPYC).", "pydefect, finite-size charge corrections, 78 runs: 2 to 4 s each on 4 vCPUs, summing to 3.2 min.", "Its runs, timed or not, include those on the perfect crystal, and the semilocal search for the defect's structures."]}}